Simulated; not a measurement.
{"series": "Guests put into the same voids of amorphous Ru₈₀P₂₀, in which only the guest changes", "guest": "Cu", "host": "amorphous Ru₈₀P₂₀", "what": "One extra Cu atom, put in turn into each cell's roomiest void and the roomiest that lies 4.5 Å or more from that, and the lowest way that was found out of the place in which it comes to rest. That can be the site of a host atom, which it has pushed away. These are single hops, often uphill or with neighbours moving too, and not a path across the film.", "method": "Plane-wave PAW DFT in our DFT code, in neutral cells at the host's own lattice, with a Gaussian smearing of 0.1 eV and no vibrational terms. r²SCAN relaxed the atoms to about 0.025 eV/Å, and ran climbing-image elastic bands to 0.06, at the one k-point (¼, ¼, ¼) and without the program's default test that a top has only one unstable direction. Its energies are single points with a search for lower electronic states, on a shifted 2×2×2 mesh, with a smooth cutoff centred on 510 eV, and are extrapolated to no smearing. PBEsol and RPBE have the same structures, scaled to the host's volume in that functional, with no relaxation or search of their own, so a very low barrier can come out negative. They start from r²SCAN's state, or for a foreign guest from V to Ni afresh, with a moment on it.", "search": "The learned potential PET-MAD-S 1.6 let the guest fall, up to six times, to any lower state that it found within 2 Å or behind a barrier under 0.3 eV. It then pulled it in up to 16 directions until it rested in a well 2 Å or more away, and relaxed up to six of those paths. r²SCAN ran up to four of the lowest. From r²SCAN's start, the learned potential PET-MAD then made bands to up to 32 points around the guest, and r²SCAN ran up to three of the lowest. Where r²SCAN met a lower start, both searches proposed again from there, for up to six rounds in all. r²SCAN's lowest band from the last start that moves the guest 1.8 Å or more is given, with any that ends in a well preferred. In 2 of the voids a like guest's result pointed to a much lower path or site, so its path, or its whole structure with this guest in its place, was tried too, with more rounds from any lower start. ", "definitions": "The solution energy is the cell's with the guest, less the host's and that of an atom of the guest's element. Where the host relaxed to a lower state once the guest was taken out, that state is the reference (host_settled_by_eV). The barrier is the path's top over its start, and the top over the element is the sum of those two. Any settling of the glass along the path counts in its top and end. An element's reference is its crystal, relaxed in each functional: face-centred cubic Cu. A rate is (kT/h) exp(−barrier/kT), with that prefactor assumed, for a guest that is already at the start. It ignores the hop back, and so is no rate of diffusion. Neighbours lie within 0.45 Å of the sum of the two covalent radii. Charges and volumes are Bader's, and are null where the program warned of unstable basins at or beside the guest, and for Be, whose charges proved erratic. Moments are Hirshfeld's, and in a host that is otherwise no magnet a small one on the cell alone may be an artefact. atoms_near lists those within 3.6 Å of the guest, by their x, y and z from it in Å. band is at the one k-point, and gives each image's distance of the guest from its start in Å, and its energy in eV. Of the other bands, an unfinished one was usually stopped as too high, so its top is no saddle, and one to no well ends under 0.05 eV below its top. band's_warnings are the program's own codes. estimated_change_at_a_relaxed_volume_eV comes from the pressures and the bulk modulus, and isn't included in any value.", "lab_check": "This missed its check. In 16 scored cases in Pd–Cu–Si and Fe–Ni–B glasses, the main method's mean barrier was on average 58% from the measured activation energy of diffusion (as tabulated by Faupel et al., Rev. Mod. Phys., 2003), and too low in all, where our mark was 25%. So these single hops' barriers and rates shouldn't be taken for those of long-range diffusion. Changes between guests in one glass were off by a mean of 0.84 eV, or 95% of their measured size, and 29 of the 45 over 0.3 eV had the right sign. No solution energy was checked.", "known_errors": "Sites differ, so in nitrides and carbides a case's mean solution energy has a standard error of about 0.24 eV (34% of its typical size), and its mean barrier one of 0.23 eV (18%). In other hosts those are 0.16 eV (26%) and 0.18 eV (16%). A missed path leaves a barrier too high, and a missed site leaves a solution energy too high and usually its barrier too low. A settling of the glass that no run exposed counts as binding, and leaves a solution energy too low. The later rounds of the search lowered the first round's top by over 0.1 eV in 161 of 791 voids. In 5% of hops the motion across the top is chiefly the host's, so the barrier of the guest's own step may differ. In 15 cases, a search twice as hard from another seed moved 90 solution energies by a mean of 0.24 eV (31% of their mean size): 22 down and 14 up by over 0.1 eV, and at worst by 2.0. It moved 88 barriers by a mean of 0.29 eV (22% of their mean size): 22 down and 24 up by over 0.1 eV, and at worst by 2.5. It moved those 15 cases' mean barriers by a mean of 0.16 eV (12% of their mean size). Going from the one k-point to the mesh moved 1309 barriers of voids and vacancies by a mean of 0.05 eV (5% of their mean size), and a 3×3×3 mesh then moved 16 voids' barriers by a mean of 0.02 eV (1% of their mean size). VASP's r²SCAN, on the same structures, differed from 23 barriers by a mean of 0.005 eV (0.5% of their mean size). The test of a top's order left 13 voids' barriers unchanged, 12 of them in metallic glasses. Three more, in trial cells of nitrides, gave no comparison, as the repeat found a lower start. No larger cell was tried.", "the_host": {"cells": "3 periodic cells with no surface, chosen from four or five for a low energy and no strong Bragg peak, though so small a cell can be partly ordered or demixed. Learned potentials quenched them from the melt (NEP89, under 1 GPa, at about 2 and 40 K/ps). The learned PET-MAD-S 1.6 annealed each briefly and kept whichever of 500 or more local disturbances, swaps of unlike atoms among them, lowered it, and r²SCAN relaxed it to about zero stress. Such a glass can still settle further, and a deposited film can be more porous, less pure or crystalline.", "atoms_in_a_cell": {"P": 20, "Ru": 80}, "in_r²SCAN_without_spin": {"density_g_cm3": 10.66, "one_cell's_rough_bulk_modulus_GPa": 290, "states_at_the_Fermi_level_per_eV_and_atom": 0.82, "mean_Bader_charges_e": {"P": -0.18, "Ru": 0.04}}}, "over_the_voids": {"solution_energy_eV": {"count": 6, "mean": {"r²SCAN": 0.75, "PBEsol": 0.66, "RPBE": 0.75}, "r²SCAN's_range": [0.29, 1.45], "r²SCAN's_standard_error": 0.18, "methods'_agreement_beyond_0.05_eV": {"on_each_member's_sign": {"agree": 6, "disagree": 0}, "on_each_pair's_order": {"agree": 14, "disagree": 0, "too_close_to_tell": 1}}}, "barrier_eV": {"count": 6, "mean": {"PBEsol": 1.16, "RPBE": 1.02}, "r²SCAN's_range": [0.73], "r²SCAN's_standard_error": 0.15, "methods'_agreement_beyond_0.05_eV": {"on_each_member's_sign": {"agree": 6, "disagree": 0}, "on_each_pair's_order": {"agree": 14, "disagree": 0, "too_close_to_tell": 1}}}, "top_over_the_element_eV": {"count": 6, "mean": {"r²SCAN": 1.86, "PBEsol": 1.82, "RPBE": 1.77}, "r²SCAN's_range": [1.02, 2.44], "r²SCAN's_standard_error": 0.21, "methods'_agreement_beyond_0.05_eV": {"on_each_member's_sign": {"agree": 6, "disagree": 0}, "on_each_pair's_order": {"agree": 15, "disagree": 0}}}}, "voids": [{"cell": 1, "took_the_site_of_a_host_atom": "Ru", "solution_energy_eV": {"r²SCAN": 0.45, "PBEsol": 0.4, "RPBE": 0.4}, "barrier_eV": {"PBEsol": 1.74, "RPBE": 1.57}, "top_over_the_element_eV": {"PBEsol": 2.14, "RPBE": 1.97}, "end_over_start_eV": {"PBEsol": 1.1, "RPBE": 1.0}, "log10_of_the_hop's_rate_per_s": {"100 °C": {"r²SCAN": -8.1, "PBEsol": -10.6, "RPBE": -8.3, "spread": 2.5}, "400 °C": {"r²SCAN": 1.5, "PBEsol": 0.1, "RPBE": 1.4, "spread": 1.4}}, "in_r²SCAN": {"start's_distance_from_the_void_Å": 2.1, "at_the_start": {"neighbours": {"P": {"count": 2, "shortest_Å": 2.36, "mean_Å": 2.45}, "Ru": {"count": 8, "shortest_Å": 2.54, "mean_Å": 2.65}}, "charge_e": 0.14, "volume_Å³": 10.9, "moment_μB": 0.0, "atoms_near": "P 0.40 -1.93 -1.29; P -0.60 1.70 1.78; Ru 2.11 -0.61 1.29; Ru -2.34 0.53 0.86; Ru -0.96 2.28 -0.71; Ru -1.83 -1.61 -1.05; Ru 2.15 -0.48 -1.54; Ru 0.00 -2.23 1.58; Ru -0.36 0.07 -2.71; Ru 1.33 2.33 0.58; Ru -2.79 0.67 -1.71; Ru -0.95 -0.33 3.20; P 3.22 1.02 0.34; Ru 1.23 1.08 3.13; Ru 2.11 -2.87 -0.10"}, "host_atoms_displaced_over_1_Å_at_the_start": {"P": 1, "Ru": 4}, "rise_in_the_cell's_pressure_on_insertion_GPa": 2.62, "estimated_change_at_a_relaxed_volume_eV": {"solution_energy": -0.11, "barrier": -0.1}, "at_the_top": {"neighbours": {"P": {"count": 1, "shortest_Å": 2.26, "mean_Å": 2.26}, "Ru": {"count": 8, "shortest_Å": 2.35, "mean_Å": 2.64}}, "charge_e": 0.05, "volume_Å³": 11.3, "moment_μB": 0.0}, "moving_most_across_the_top": "the guest", "at_the_end": {"neighbours": {"P": {"count": 1, "shortest_Å": 2.23, "mean_Å": 2.23}, "Ru": {"count": 11, "shortest_Å": 2.41, "mean_Å": 2.69}}, "charge_e": 0.11, "volume_Å³": 9.9, "moment_μB": 0.0}, "jump_Å": 2.7, "neighbours_left_behind": 5, "other_atoms_that_moved_over_1_Å": ["P 2.6", "Ru 2.3"], "band": [[0.0, 0.0], [0.1, -0.02], [0.2, 0.45], [0.5, 1.29], [0.5, 1.09], [0.6, 1.26], [1.3], [1.9, 1.59], [2.4, 1.61], [2.8, 1.15], [2.7, 1.01]], "band's_warnings": ["neb_end_point"], "other_bands'_tops_eV": ["2.83", "2.92", "2.61 (unfinished)", "2.92 (unfinished)", "3.64 (unfinished)", "3.99 (unfinished)"], "moved_with_spin": false, "rise_in_the_cell's_pressure_from_start_to_top_GPa": 1.06}}, {"cell": 1, "doubts": ["Some of these results are doubtful; see the notes after them."], "solution_energy_eV": {"r²SCAN": 0.49, "PBEsol": 0.43, "RPBE": 0.53}, "end_over_start_eV": {"PBEsol": 1.2, "RPBE": 1.1}, "log10_of_the_hop's_rate_per_s": {"100 °C": {"r²SCAN": -4.3, "PBEsol": -6.5, "RPBE": -2.9, "spread": 3.6}, "400 °C": {"r²SCAN": 3.6, "PBEsol": 2.4, "RPBE": 4.4, "spread": 2.0}}, "in_r²SCAN": {"start's_distance_from_the_void_Å": 0.6, "at_the_start": {"neighbours": {"P": {"count": 2, "shortest_Å": 2.26, "mean_Å": 2.32}, "Ru": {"count": 9, "shortest_Å": 2.47, "mean_Å": 2.66}}, "charge_e": 0.14, "volume_Å³": 10.0, "moment_μB": 0.0}, "host_atoms_displaced_over_1_Å_at_the_start": {"P": 1}, "rise_in_the_cell's_pressure_on_insertion_GPa": 2.27, "estimated_change_at_a_relaxed_volume_eV": {"solution_energy": -0.08, "barrier": -0.11}, "at_the_top": {"neighbours": {"P": {"count": 1, "shortest_Å": 2.19, "mean_Å": 2.19}, "Ru": {"count": 8, "shortest_Å": 2.47, "mean_Å": 2.69}}, "charge_e": 0.12, "volume_Å³": 11.2, "moment_μB": 0.0, "atoms_near": "P 0.20 0.60 2.10; Ru 1.12 -2.03 -0.87; Ru -1.75 1.63 -0.74; Ru -1.29 -1.08 -1.86; Ru 2.50 0.41 -0.42; Ru 0.95 2.36 0.83; Ru -2.09 0.55 1.75; Ru 1.23 0.47 -2.61; Ru 1.32 -1.88 2.04; P -0.36 -3.04 0.75; P -0.06 2.89 -1.52; Ru -1.37 -1.90 2.50; Ru -2.48 -2.54 -0.04; Ru -3.52 -0.22 -0.49"}, "moving_most_across_the_top": "the guest", "at_the_end": {"neighbours": {"P": {"count": 2, "shortest_Å": 2.33, "mean_Å": 2.41}, "Ru": {"count": 9, "shortest_Å": 2.51, "mean_Å": 2.76}}, "charge_e": 0.17, "volume_Å³": 10.9, "moment_μB": 0.0}, "jump_Å": 2.13, "neighbours_left_behind": 5, "other_atoms_that_moved_over_1_Å": ["Ru 2.5", "Ru 2.3", "P 1.1"], "band": [[0.0, 0.0], [0.1, 0.34], [0.5, 1.17], [1.2, 1.33], [1.5, 1.32], [1.7, 1.27], [1.9, 1.19], [1.9, 1.14], [1.9, 1.13], [2.1, 1.19], [2.1, 1.22]], "band's_warnings": ["neb_end_point"], "other_bands'_tops_eV": ["1.60", "1.60", "1.63", "1.66", "2.13", "1.72 (unfinished)"], "moved_with_spin": false, "rise_in_the_cell's_pressure_from_start_to_top_GPa": 1.3}, "notes_on_the_results": {"doubts": ["The end lies under 0.05 eV below the top, on the band or in the single points, so the guest may fall straight back."]}}, {"cell": 2, "solution_energy_eV": {"r²SCAN": 1.0, "PBEsol": 0.87, "RPBE": 0.94}, "barrier_eV": {"r²SCAN": 1.44, "RPBE": 1.39}, "top_over_the_element_eV": {"r²SCAN": 2.44, "PBEsol": 2.43, "RPBE": 2.33}, "end_over_start_eV": {"r²SCAN": 0.65, "PBEsol": 0.74, "RPBE": 0.61}, "log10_of_the_hop's_rate_per_s": {"100 °C": {"r²SCAN": -6.5, "PBEsol": -8.1, "RPBE": -5.8, "spread": 2.3}, "400 °C": {"r²SCAN": 2.4, "PBEsol": 1.5, "RPBE": 2.8, "spread": 1.3}}, "in_r²SCAN": {"start's_distance_from_the_void_Å": 0.7, "at_the_start": {"neighbours": {"P": {"count": 3, "shortest_Å": 2.24, "mean_Å": 2.52}, "Ru": {"count": 9, "shortest_Å": 2.45, "mean_Å": 2.68}}, "charge_e": 0.18, "volume_Å³": 9.8, "moment_μB": 0.0}, "host_atoms_displaced_over_1_Å_at_the_start": {}, "rise_in_the_cell's_pressure_on_insertion_GPa": 1.92, "estimated_change_at_a_relaxed_volume_eV": {"solution_energy": -0.05, "barrier": -0.07}, "at_the_top": {"neighbours": {"P": {"count": 1, "shortest_Å": 2.21, "mean_Å": 2.21}, "Ru": {"count": 9, "shortest_Å": 2.33, "mean_Å": 2.66}}, "charge_e": 0.05, "volume_Å³": 10.5, "moment_μB": 0.0}, "moving_most_across_the_top": "P, 2.2 Å from the guest", "at_the_end": {"neighbours": {"P": {"count": 1, "shortest_Å": 2.22, "mean_Å": 2.22}, "Ru": {"count": 10, "shortest_Å": 2.42, "mean_Å": 2.69}}, "charge_e": 0.1, "volume_Å³": 10.4, "moment_μB": 0.0}, "jump_Å": 2.87, "neighbours_left_behind": 7, "other_atoms_that_moved_over_1_Å": ["P 2.0"], "band": [[0.0, 0.0], [0.2, 0.2], [0.6, 0.79], [1.3, 1.38], [1.8, 1.44], [2.3, 1.38], [2.5, 1.49], [2.7, 1.33], [2.9, 0.98], [2.9], [2.9, 0.73]], "other_bands'_tops_eV": ["1.56", "1.66", "2.10 (unfinished)", "2.22 (unfinished)", "2.28 (unfinished)"], "moved_with_spin": false, "rise_in_the_cell's_pressure_from_start_to_top_GPa": 0.95}}, {"cell": 2, "doubts": ["Some of these results are doubtful; see the notes after them."], "solution_energy_eV": {"r²SCAN": 1.45, "PBEsol": 1.41, "RPBE": 1.45}, "barrier_eV": {"r²SCAN": 0.87, "PBEsol": 0.83, "RPBE": 0.73}, "top_over_the_element_eV": {"r²SCAN": 2.31, "PBEsol": 2.23, "RPBE": 2.18}, "end_over_start_eV": {"r²SCAN": 0.15, "PBEsol": 0.17, "RPBE": 0.01}, "log10_of_the_hop's_rate_per_s": {"100 °C": {"r²SCAN": 1.2, "PBEsol": 1.7, "RPBE": 3.0, "spread": 1.8}, "400 °C": {"r²SCAN": 6.7, "PBEsol": 7.0, "RPBE": 7.6, "spread": 0.9}}, "in_r²SCAN": {"start's_distance_from_the_void_Å": 0.2, "at_the_start": {"neighbours": {"P": {"count": 2, "shortest_Å": 2.26, "mean_Å": 2.27}, "Ru": {"count": 7, "shortest_Å": 2.38, "mean_Å": 2.5}}, "charge_e": 0.08, "volume_Å³": 9.6, "moment_μB": 0.0}, "host_atoms_displaced_over_1_Å_at_the_start": {}, "rise_in_the_cell's_pressure_on_insertion_GPa": 2.44, "estimated_change_at_a_relaxed_volume_eV": {"solution_energy": -0.08, "barrier": -0.01}, "at_the_top": {"neighbours": {"P": {"count": 3, "shortest_Å": 2.3, "mean_Å": 2.37}, "Ru": {"count": 8, "shortest_Å": 2.38, "mean_Å": 2.63}}, "charge_e": 0.14, "volume_Å³": 9.7, "moment_μB": 0.0}, "moving_most_across_the_top": "P, 4.4 Å from the guest", "at_the_end": {"neighbours": {"P": {"count": 2, "shortest_Å": 2.65, "mean_Å": 2.68}, "Ru": {"count": 9, "shortest_Å": 2.51, "mean_Å": 2.73}}, "charge_e": 0.2, "volume_Å³": 11.2, "moment_μB": 0.0}, "jump_Å": 2.44, "neighbours_left_behind": 5, "other_atoms_that_moved_over_1_Å": ["Ru 2.5", "Ru 1.9", "P 1.1", "P 1.1", "Ru 1.0"], "band": [[0.0, 0.0], [0.3, 0.25], [0.7, 0.88], [0.9, 0.85], [1.4, 0.34], [2.1, 0.01], [2.1, 0.41], [2.1, 0.73], [2.3, 0.79], [2.4, 0.62], [2.4, 0.28]], "band's_warnings": ["neb_end_point"], "other_bands'_tops_eV": ["0.95", "0.99", "1.10", "1.26", "1.09 (unfinished)"], "moved_with_spin": false, "rise_in_the_cell's_pressure_from_start_to_top_GPa": 0.12}, "notes_on_the_results": {"doubts": ["The motion across the top is chiefly that of other atoms, so the barrier of the hopping atom's own step may differ."]}}, {"cell": 3, "solution_energy_eV": {"PBEsol": 0.69}, "barrier_eV": {"PBEsol": 0.76, "RPBE": 0.64}, "top_over_the_element_eV": {"PBEsol": 1.45, "RPBE": 1.49}, "end_over_start_eV": {"PBEsol": -0.17, "RPBE": -0.35}, "log10_of_the_hop's_rate_per_s": {"100 °C": {"r²SCAN": 2.6, "PBEsol": 2.6, "RPBE": 4.3, "spread": 1.7}, "400 °C": {"r²SCAN": 7.4, "PBEsol": 7.5, "RPBE": 8.4, "spread": 1.0}}, "in_r²SCAN": {"start's_distance_from_the_void_Å": 0.3, "at_the_start": {"neighbours": {"P": {"count": 1, "shortest_Å": 2.29, "mean_Å": 2.29}, "Ru": {"count": 9, "shortest_Å": 2.41, "mean_Å": 2.56}}, "charge_e": 0.14, "volume_Å³": 9.4, "moment_μB": 0.0}, "host_atoms_displaced_over_1_Å_at_the_start": {}, "rise_in_the_cell's_pressure_on_insertion_GPa": 1.67, "estimated_change_at_a_relaxed_volume_eV": {"solution_energy": -0.04, "barrier": -0.02}, "at_the_top": {"neighbours": {"P": {"count": 2, "shortest_Å": 2.17, "mean_Å": 2.5}, "Ru": {"count": 9, "shortest_Å": 2.47, "mean_Å": 2.68}}, "charge_e": 0.13, "volume_Å³": 10.4, "moment_μB": 0.0}, "moving_most_across_the_top": "Ru, 2.6 Å from the guest", "at_the_end": {"neighbours": {"P": {"count": 3, "shortest_Å": 2.58, "mean_Å": 2.61}, "Ru": {"count": 9, "shortest_Å": 2.53, "mean_Å": 2.77}}, "charge_e": 0.22, "volume_Å³": 11.1, "moment_μB": 0.0}, "jump_Å": 2.42, "neighbours_left_behind": 5, "other_atoms_that_moved_over_1_Å": ["Ru 2.6"], "band": [[0.0, 0.0], [0.1, 0.14], [0.2, 0.56], [0.6], [0.9, 0.78], [1.2, 0.88], [1.2, 0.84], [1.4, 0.66], [1.8, 0.49], [2.2, 0.02], [2.4, -0.22]], "other_bands'_tops_eV": ["0.91 (to no well)", "1.94 (unfinished)", "2.20 (unfinished)"], "moved_with_spin": false, "rise_in_the_cell's_pressure_from_start_to_top_GPa": 0.42}}, {"cell": 3, "doubts": ["Some of these results are doubtful; see the notes after them."], "solution_energy_eV": {"r²SCAN": 0.29, "PBEsol": 0.17, "RPBE": 0.3}, "barrier_eV": {"r²SCAN": 0.73, "PBEsol": 0.61, "RPBE": 0.63}, "top_over_the_element_eV": {"r²SCAN": 1.02, "PBEsol": 0.78, "RPBE": 0.93}, "end_over_start_eV": {"r²SCAN": -0.27, "PBEsol": -0.29, "RPBE": -0.17}, "log10_of_the_hop's_rate_per_s": {"100 °C": {"r²SCAN": 3.0, "PBEsol": 4.6, "RPBE": 4.3, "spread": 1.6}, "400 °C": {"r²SCAN": 7.7, "PBEsol": 8.6, "RPBE": 8.4, "spread": 0.9}}, "in_r²SCAN": {"start's_distance_from_the_void_Å": 1.1, "at_the_start": {"neighbours": {"P": {"count": 1, "shortest_Å": 2.3, "mean_Å": 2.3}, "Ru": {"count": 8, "shortest_Å": 2.43, "mean_Å": 2.6}}, "charge_e": 0.07, "volume_Å³": 10.7, "moment_μB": 0.0}, "host_atoms_displaced_over_1_Å_at_the_start": {"Ru": 1}, "rise_in_the_cell's_pressure_on_insertion_GPa": 1.88, "estimated_change_at_a_relaxed_volume_eV": {"solution_energy": -0.05, "barrier": 0.01}, "at_the_top": {"neighbours": {"P": {"count": 2, "shortest_Å": 2.31, "mean_Å": 2.43}, "Ru": {"count": 7, "shortest_Å": 2.42, "mean_Å": 2.57}}, "charge_e": 0.1, "volume_Å³": 10.5, "moment_μB": 0.0}, "moving_most_across_the_top": "Ru, 3.3 Å from the guest", "at_the_end": {"neighbours": {"P": {"count": 1, "shortest_Å": 2.27, "mean_Å": 2.27}, "Ru": {"count": 8, "shortest_Å": 2.4, "mean_Å": 2.56}}, "charge_e": 0.03, "volume_Å³": 10.6, "moment_μB": 0.0}, "jump_Å": 2.07, "neighbours_left_behind": 3, "other_atoms_that_moved_over_1_Å": ["Ru 1.7", "P 1.5", "Ru 1.4"], "band": [[0.0, 0.0], [0.1, 0.63], [0.2, 0.17], [0.3, 0.23], [0.4, 0.22], [1.1, 0.43], [2.1, -0.36]], "other_bands'_tops_eV": ["1.18", "1.26 (to no well)", "1.55 (unfinished)", "1.74 (unfinished)", "1.83 (unfinished)"], "moved_with_spin": false, "rise_in_the_cell's_pressure_from_start_to_top_GPa": -0.18}, "notes_on_the_results": {"doubts": ["The motion across the top is chiefly that of other atoms, so the barrier of the hopping atom's own step may differ."]}}], "run_times": ["a search for paths on the learned potential PET-MAD-S 1.6 (101 atoms): 3,630 s on 16 vCPUs (AMD EPYC).", "r²SCAN relaxations and elastic bands in our DFT code, for a guest in a void, 12 runs (101 atoms): 45 to 181 s each on one H200.", "searches for saddles and their ends with the learned potential PET-MAD, and not DFT, 7 runs (101 atoms): 979 to 3,884 s each on 16 vCPUs (AMD EPYC, Intel Xeon).", "r²SCAN relaxations and elastic bands in our DFT code, for a guest in a void, 4 runs (101 atoms): 34 to 136 s each on one H100.", "a search for paths on the learned potential PET-MAD-S 1.6 (101 atoms): 1,744 s on 4 vCPUs (Intel Xeon).", "searches for lower electronic states, and single points in r²SCAN, PBEsol and RPBE, in our DFT code, 3 runs (100 to 101 atoms): 36 to 94 s each on one H100.", "searches for lower electronic states, and single points in r²SCAN, PBEsol and RPBE, in our DFT code, 6 runs (100 to 101 atoms): 35 to 98 s each on one H200.", "r²SCAN relaxation of an element's crystal in our DFT code (1 atoms): 9 s on 8 vCPUs (AMD EPYC).", "PBEsol relaxation of an element's crystal in our DFT code (1 atoms): 7 s on 8 vCPUs (AMD EPYC).", "RPBE relaxation of an element's crystal in our DFT code (1 atoms): 8 s on 8 vCPUs (AMD EPYC)."]}